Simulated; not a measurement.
{"formula": "KHgSbS3", "space_group": "C2/c", "property": "electronic permittivity and Born charges", "method": {"name": "HSE06 perturbation theory, with the ions held, on the structure from r²SCAN+rVV10", "program": "dft", "known_error": "In our tests of HSE06 on 19 crystals without moments, the electronic permittivity was typically 2% from the measured one, and at worst 35% too low."}, "notes": ["The indices and the reflectance, at normal incidence, hold well below the gap and above the vibrations, and the polarisability is by Clausius and Mossotti's relation. A single permittivity is a mean over directions, and the single index and the reflectance follow from the mean electronic permittivity. The principal indices are listed lowest first, and the birefringence is their spread.", "Tensors have x along a and y in the plane of a and b, and a Born tensor is that of the atom at its site's listed position, with a row for each direction of the field. An element's sites are numbered in the structure's order.", "The structure's stability wasn't tested in HSE06.", "The values leave out spin–orbit coupling.", "The remaining notes are on the crystal's structure and ground state.", "The gap in r²SCAN+rVV10 is typically 20 to 30% too narrow, by our tests."], "caution": "Some of these results are doubtful; see the notes after them.", "values": {"electronic_permittivity": 5.65, "refractive_index": 2.38, "principal_refractive_indices": [2.325, 2.358, 2.446], "birefringence": 0.12, "reflectance_below_the_gap": 0.166, "electronic_polarisability_Å3_per_formula_unit": 23.0, "electronic_permittivity_tensor": [[5.98, 0, -0.03], [0, 5.41, 0], [-0.03, 0, 5.56]], "born_charges_e": [{"site": "K", "mean": 1.29, "tensor": [[1.2, -0.06, -0.02], [-0.05, 1.23, 0], [-0.05, -0.07, 1.44]]}, {"site": "Hg1", "mean": 2.42, "tensor": [[2.74, 0, 0.56], [0, 2.24, 0], [-0.15, 0, 2.29]]}, {"site": "Hg2", "mean": 2.34, "tensor": [[2.82, 0, -0.56], [0, 2.19, 0], [0.21, 0, 2.01]]}, {"site": "Sb", "mean": 2.46, "tensor": [[2.76, -0.01, 0.01], [-0.07, 2.24, 1.34], [-0.06, 0.31, 2.38]]}, {"site": "S1", "mean": -1.89, "tensor": [[-2.16, 0.96, 0.29], [0.78, -1.88, -0.43], [0.06, -0.09, -1.62]]}, {"site": "S2", "mean": -2.04, "tensor": [[-2.28, 0.89, -0.31], [0.77, -1.79, 0.35], [-0.02, 0.01, -2.04]]}, {"site": "S3", "mean": -2.21, "tensor": [[-2.3, 0.05, 0.02], [-0.03, -2.01, -1.38], [0.04, -0.36, -2.31]]}]}, "structure": {"cell": {"a": 9.018, "b": 8.582, "c": 16.936, "beta": 104.74}, "sites": [["K", "8f", 0.1791, 0.0677, 0.0798], ["Hg", "4e", 0, 0.3021, 0.25], ["Hg", "4e", 0, 0.8196, 0.25], ["Sb", "8f", 0.1696, 0.4175, 0.5942], ["S", "8f", 0.0287, 0.2255, 0.8972], ["S", "8f", 0.1092, 0.256, 0.3971], ["S", "8f", 0.2359, 0.4976, 0.7339]], "relaxed_in": "r²SCAN+rVV10", "starting_structure": "a measured one from the Crystallography Open Database"}, "ground_state": {"method": "r²SCAN+rVV10", "program": "dft", "energy_above_hull_meV_per_atom": 1, "magnetic_order": "none"}, "notes_on_the_results": {"notes": ["Those differ slightly, which adds to the error of any difference between the runs, and can by itself fail a check.", "The field's first k-mesh was too coarse, so HSE06's response is from a finer one."]}, "run_times": {"this_property": ["HSE06 single point (24 atoms, 9 k-points): 26 s on 16 vCPUs (Intel Xeon).", "HSE06 DFPT permittivity and Born charges with their ground state (24 atoms, 9 k-points): 15 min on 32 vCPUs (Intel Xeon).", "r²SCAN DFPT permittivity and Born charges with their ground state (24 atoms, 9 k-points): 4.8 min on 16 vCPUs (Intel Xeon).", "r²SCAN DFPT permittivity and Born charges with their ground state (24 atoms, 24 k-points, further k-points of its own for the field's response): 2.9 min on 16 vCPUs (Intel Xeon).", "HSE06 DFPT permittivity and Born charges with their ground state (24 atoms, 36 k-points, further k-points of its own for the field's response): 10 min on 32 vCPUs (Intel Xeon).", "Together these used 16 vCPU-hours."]}}